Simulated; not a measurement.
{"material": "ZrO2 with Y on 3.12% of the cation sites and F on 1.56% of the anion sites, stress-free", "series": ["Fluorite oxides with 1 Y on cation sites and 1 F on anion sites, in a cell of 32 formula units, stress-free: the host changes", "ZrO2 with 1 X on cation sites and 1 F on anion sites, in a cell of 32 formula units, stress-free: the element X changes", "ZrO2 with 1 Y on cation sites and 1 X on anion sites, in a cell of 32 formula units, stress-free: the element X changes", "ZrO2 with n Y on cation sites and n F on anion sites, in a cell of 32 formula units, stress-free: the number n changes"], "method": "Plane-wave PAW DFT in our DFT code, with static nuclei, in a neutral periodic cell of 32 formula units, Zr31YO63F. Structures were searched with the learned potential PET-MAD, which also proposed the steps, and relaxed on r²SCAN+rVV10's forces at the k-point (¼, ¼, ¼). Values in r²SCAN, PBEsol and LDA are each relaxed again in that functional, on its own lattice, and HSE06's are single points on the r²SCAN+rVV10 structures. Energies, gaps and charges are taken on four k-points that include Γ, after a search for lower electronic states, which also tries spin in the main method, and in the others if the gap is narrow. A gap is between the last filled and the first empty level there, a defect's included. The smooth cutoff is centred at 570 eV, or 510 eV in HSE06. The cell's edges are free and its angles held. The polar phase's long axis is a, its polar and spacer layers alternate along b, and its polar axis is c. Space groups are those of the pure oxides. The starting state was tested for a plateau by relaxing its atoms further, towards 0.001 eV/Å, and then its cell if they moved, and any fall of over 0.5 meV per formula unit was kept. The reversed states and any minimum on a route weren't tested so. The cations are in one fixed quasi-random arrangement. Coordinations are Hoppe's effective ones, with their weighted bond lengths. The dopants' and vacancies' sites aren't searched again in the reversed state, so it can differ in energy. Uniform reversal is a climbing elastic band on which the rows of anions along c are held in step, as is the ions' net shift along a and b. The atoms are otherwise free. A barrier is its top over the starting state. That top wasn't tested for a second unstable direction, so a lower way may lie beside it. The polarisation is half the charge that a reversal moves along c, by Berry phases. Those phases, and the images' and the reversed state's energies, are at (¼, ¼, ¼). The steepest slope is the field along c at which the band's own path would run downhill throughout. Nothing is relaxed in a field, so it only estimates the intrinsic coercive field. Real films switch by nuclei and moving walls, at lower fields. The free path holds no atoms, and its barrier depends on the cell's size. It was searched with PET-MAD, on which its way between the saddles rests. The other methods have only the saddle that is highest in the main one.", "known_errors": ["The checks against measurements give mean differences, for r²SCAN+rVV10 unless another method is named. Our marks were set beforehand. A value's is in brackets, and changes between compositions or stresses have to be within 50% of their size, with 80% going the right way.", "The polarisation by the tetragonal route, against spontaneous ones inferred from Y-doped HfO2 films: 12% off on 3 values (mark 20%). This met our marks.", "That polarisation, against √3 times the remanent one of (111) HfO2 films with Ce, Y or Zr: 2.1 times as large on 5 values (mark 20%); the changes are 46% off; 2 of 2 go the right way. This missed our marks. A remanent value counts only the part of a film that is polar and switches.", "The steepest slope of a uniform reversal's energy against its polarisation, on the route where it's least, against the coercive fields along c of (111) HfO2 films with Ce, Y or Zr: 7.7 times as large on 5 values (mark 50%). This missed our marks. Films switch by nuclei and moving walls.", "Barriers have no measured values. Other dopants weren't checked, nor the effects of vacancies or strain.", "VASP's r²SCAN+rVV10 differs by 4% on 22 barriers (of 74 meV per formula unit on average).", "In undoped crystals, on 24 barriers (of 106 meV per formula unit on average), the differences from the RPA are 5% for r²SCAN+rVV10, 7% for r²SCAN, 5% for PBEsol, 9% for LDA and 12% for HSE06.", "The free path is searched twice, the second time harder, and the lower sound one is kept. ", "Our DFT code warns that the Berry phases' mesh is coarse, but 2×2×4 k-points changed 15 polarisations by 0.3% at most.", "Another quasi-random arrangement of the dopants changed 48 uniform barriers by 11% on average, and 37 meV per formula unit at most."], "starting_state": {"r²SCAN+rVV10": {"a_b_c_A": [5.278, 5.07, 5.095], "volume_per_cation_site_A3": 34.09, "by_element": {"Y": {"coordination": 6.9, "bond_A": 2.25, "bader_charge_e": 2.26}, "Zr": {"coordination": 6.7, "bond_A": 2.147, "bader_charge_e": 2.69}, "O": {"coordination": 3.4, "bond_A": 2.147, "bader_charge_e": -1.35}, "F": {"coordination": 3.0, "bond_A": 2.218, "bader_charge_e": -0.82}}, "mean_anion_shifts_from_fluorite_A": {"tetragonal_along_a": 0.357, "polar_along_c": 0.286, "antipolar_along_c": 0.281}}, "gap_eV": {"r²SCAN+rVV10": 4.41, "HSE06": 5.53}}, "uniform_reversal": {"by the tetragonal structure": {"motion": "The threefold oxygens go back through their fluorite sites, and the same layers end polar.", "barrier_meV_per_formula_unit": {"r²SCAN+rVV10": 41.5, "r²SCAN": 40.5, "PBEsol": 40.7, "LDA": 37.6, "HSE06": 40.4}, "polarisation_uC_per_cm2": {"r²SCAN+rVV10": 51.7, "r²SCAN": 49.8, "PBEsol": 52.4, "LDA": 54.3}, "steepest_slope_as_a_field_there_and_back_MV_per_cm": {"r²SCAN+rVV10": [10.4, 10.3], "r²SCAN": [10.0, 9.7], "PBEsol": [10.3, 10.1], "LDA": [10.3, 10.3]}, "reversed_state's_energy_meV_per_formula_unit": {"r²SCAN+rVV10": 3.4, "r²SCAN": 3.2, "PBEsol": 2.9, "LDA": 3.2}, "r²SCAN+rVV10": {"tetragonal_minimum": "yes", "anions'_mean_travel_against_the_cations_A": 0.569, "effective_charge_of_an_anion_over_that_travel_e": -1.93, "images": {"charge_switched_uC_per_cm2": [0.0, 7.1, 13.9, 21.0, 28.9, 38.7, 51.3, 64.5, 75.4, 82.5, 89.4, 96.3, 103.4], "energy_meV_per_formula_unit": [0.0, 6.4, 20.7, 34.3, 39.7, 34.3, 27.8, 34.7, 41.5, 37.0, 24.1, 9.9, 3.4], "largest_force_left_eV_per_A": 0.03}}, "top": {"r²SCAN+rVV10": {"a_b_c_A": [5.248, 5.098, 5.106], "volume_per_cation_site_A3": 34.15, "by_element": {"Y": {"coordination": 7.0, "bond_A": 2.264, "bader_charge_e": 2.27}, "Zr": {"coordination": 6.3, "bond_A": 2.138, "bader_charge_e": 2.69}, "O": {"coordination": 3.2, "bond_A": 2.14, "bader_charge_e": -1.35}, "F": {"coordination": 2.9, "bond_A": 2.223, "bader_charge_e": -0.82}}, "mean_anion_shifts_from_fluorite_A": {"tetragonal_along_a": 0.302, "polar_along_c": -0.12, "antipolar_along_c": -0.091}}, "gap_eV": {"r²SCAN+rVV10": 4.67, "HSE06": 5.8}}}, "with the layers changing roles": {"motion": "The spacer layers turn polar as the polar ones turn into spacers. Halfway is the Pbcn structure, or the tetragonal one where the antipolar shift vanishes.", "barrier_meV_per_formula_unit": {"r²SCAN+rVV10": 48.4, "r²SCAN": 46.6, "PBEsol": 47.7, "HSE06": 46.7}, "polarisation_uC_per_cm2": {"r²SCAN+rVV10": 52.2, "r²SCAN": 50.1, "PBEsol": 52.9, "LDA": 54.9}, "steepest_slope_as_a_field_there_and_back_MV_per_cm": {"r²SCAN+rVV10": [10.6, 9.3], "r²SCAN": [9.9, 8.4], "PBEsol": [10.5, 8.7], "LDA": [10.1, 8.7]}, "reversed_state's_energy_meV_per_formula_unit": {"r²SCAN+rVV10": 15.9, "r²SCAN": 15.6, "PBEsol": 16.3, "LDA": 16.9}, "antipolar_shift_near_halfway_A": {"r²SCAN+rVV10": 0.01, "r²SCAN": 0.01, "PBEsol": 0.01, "LDA": 0.01}, "r²SCAN+rVV10": {"anions'_mean_travel_against_the_cations_A": 0.569, "effective_charge_of_an_anion_over_that_travel_e": -1.95, "images": {"charge_switched_uC_per_cm2": [0.0, -1.3, 1.7, 6.5, 12.3, 18.8, 28.7, 34.9, 46.7, 62.7, 71.8, 77.9, 86.2, 92.3, 98.2, 104.4], "energy_meV_per_formula_unit": [0.0, 0.7, 0.4, 5.7, 17.2, 31.1, 40.2, 37.7, 29.3, 35.3, 45.7, 48.4, 42.2, 31.0, 20.4, 15.9], "largest_force_left_eV_per_A": 0.07}}, "top": {"r²SCAN+rVV10": {"a_b_c_A": [5.255, 5.1, 5.107], "volume_per_cation_site_A3": 34.22, "by_element": {"Y": {"coordination": 7.0, "bond_A": 2.262, "bader_charge_e": 2.27}, "Zr": {"coordination": 6.3, "bond_A": 2.136, "bader_charge_e": 2.69}, "O": {"coordination": 3.2, "bond_A": 2.138, "bader_charge_e": -1.35}, "F": {"coordination": 3.6, "bond_A": 2.286, "bader_charge_e": -0.83}}, "mean_anion_shifts_from_fluorite_A": {"tetragonal_along_a": 0.309, "polar_along_c": -0.132, "antipolar_along_c": 0.104}}, "gap_eV": {"r²SCAN+rVV10": 4.66, "HSE06": 5.78}}}, "across the cation planes": {"motion": "The threefold oxygens go on through a plane of cations, by the Pbcm structure. That moves charge the opposite way to the other two routes.", "barrier_meV_per_formula_unit": {"r²SCAN+rVV10": 127.7, "r²SCAN": 140.3, "PBEsol": 133.5, "LDA": 130.6, "HSE06": 161.0}, "polarisation_uC_per_cm2": {"r²SCAN+rVV10": 65.5, "r²SCAN": 66.9, "PBEsol": 65.4, "LDA": 65.3}, "steepest_slope_as_a_field_there_and_back_MV_per_cm": {"r²SCAN+rVV10": [13.6, 13.6], "r²SCAN": [14.4, 14.5], "PBEsol": [14.3, 14.3], "LDA": [14.3, 14.3]}, "reversed_state's_energy_meV_per_formula_unit": {"r²SCAN+rVV10": 0.0, "r²SCAN": 0.0, "PBEsol": -0.1, "LDA": -0.1}, "r²SCAN+rVV10": {"anions'_mean_travel_against_the_cations_A": 0.702, "effective_charge_of_an_anion_over_that_travel_e": -1.99, "images": {"charge_switched_uC_per_cm2": [0.0, 8.5, 19.1, 33.0, 48.9, 65.5, 82.2, 98.1, 112.1, 122.7, 131.1], "energy_meV_per_formula_unit": [0.0, 8.1, 33.0, 72.7, 111.5, 127.6, 111.3, 72.2, 32.3, 7.7, 0.0], "largest_force_left_eV_per_A": 0.03}}, "top": {"r²SCAN+rVV10": {"a_b_c_A": [5.306, 5.016, 4.997], "volume_per_cation_site_A3": 33.25, "by_element": {"Y": {"coordination": 6.6, "bond_A": 2.243, "bader_charge_e": 2.25}, "Zr": {"coordination": 6.1, "bond_A": 2.125, "bader_charge_e": 2.68}, "O": {"coordination": 3.0, "bond_A": 2.113, "bader_charge_e": -1.34}, "F": {"coordination": 2.4, "bond_A": 2.21, "bader_charge_e": -0.83}}, "mean_anion_shifts_from_fluorite_A": {"tetragonal_along_a": 0.371, "polar_along_c": 0.625, "antipolar_along_c": 0.625}}, "gap_eV": {"r²SCAN+rVV10": 4.5, "HSE06": 5.52}}}}, "easiest_uniform_route": {"r²SCAN+rVV10": "by the tetragonal structure", "r²SCAN": "by the tetragonal structure", "PBEsol": "by the tetragonal structure", "LDA": "by the tetragonal structure", "HSE06": "by the tetragonal structure"}, "lowest_free_path_found": {"search": "PET-MAD relaxed 14 paths, towards 3 reversed states. The one that was kept, by its r²SCAN+rVV10 top, began as the route by the tetragonal structure, taken as a moving front. It has 2 high summits in PET-MAD, of which r²SCAN+rVV10 refined 1.", "barrier_meV_per_formula_unit": {"r²SCAN+rVV10": 40.5, "r²SCAN": 39.6, "PBEsol": 39.5, "LDA": 35.5, "HSE06": 39.4}, "note": "Its rows of oxygen are in step at its top, as at a saddle of uniform reversal, though a single atom can lead the motion there.", "r²SCAN+rVV10": {"barrier_eV_per_cell": 1.3, "rows_of_oxygen_at_the_top": {"under a fifth of the way": 0, "on their way": 8, "over four fifths of the way": 0}}, "top": {"r²SCAN+rVV10": {"a_b_c_A": [5.248, 5.097, 5.106], "volume_per_cation_site_A3": 34.15, "by_element": {"Y": {"coordination": 7.2, "bond_A": 2.275, "bader_charge_e": 2.27}, "Zr": {"coordination": 6.4, "bond_A": 2.138, "bader_charge_e": 2.69}, "O": {"coordination": 3.2, "bond_A": 2.141, "bader_charge_e": -1.35}, "F": {"coordination": 2.9, "bond_A": 2.22, "bader_charge_e": -0.82}}, "mean_anion_shifts_from_fluorite_A": {"tetragonal_along_a": 0.302, "polar_along_c": -0.121, "antipolar_along_c": -0.092}}, "gap_eV": {"r²SCAN+rVV10": 4.66, "HSE06": 5.8}}}, "changes": {"from": "ZrO2, stress-free", "the barrier to uniform reversal by the tetragonal structure, in meV per formula unit": {"r²SCAN+rVV10": -0.7, "r²SCAN": -0.3, "PBEsol": -0.8, "LDA": -1.4, "HSE06": -0.7, "methods_agree_on_the_sign": "too close to tell"}, "the barrier to uniform reversal with the layers changing roles, in meV per formula unit": "Not compared, as the two cases' bands pass by different structures halfway.", "the barrier to uniform reversal across the cation planes, in meV per formula unit": {"r²SCAN+rVV10": -1.4, "r²SCAN": -2.1, "PBEsol": -1.3, "LDA": -0.1, "HSE06": -2.8, "methods_agree_on_the_sign": "too close to tell"}, "the barrier on the lowest free path found, in meV per formula unit": {"r²SCAN+rVV10": -1.7, "r²SCAN": -1.2, "PBEsol": -2.1, "LDA": -2.8, "HSE06": -1.5, "methods_agree_on_the_sign": "too close to tell"}, "the polarisation that reverses by the tetragonal structure, in μC/cm²": {"r²SCAN+rVV10": -2.0, "r²SCAN": -1.9, "PBEsol": -2.1, "LDA": -2.1, "methods_agree_on_the_sign": "yes"}, "the polarisation that reverses across the cation planes, in μC/cm²": {"r²SCAN+rVV10": -1.0, "r²SCAN": -0.9, "PBEsol": -0.8, "LDA": -0.8, "methods_agree_on_the_sign": "yes"}}, "r²SCAN+rVV10_structure_at_the_top_by_the_tetragonal_structure": {"cell_A": [[10.497, 0.0, 0.0], [0.0, 10.196, 0.0], [0.0, 0.0, 10.211]], "fractional_positions": {"Y": "0.9992 0.0066 0.0296", "Zr": "0.9933 0.0021 0.5274; 0.0061 0.2445 0.2768; 0.0076 0.2474 0.7763; 0.9944 0.5024 0.0273; 0.9948 0.4980 0.5213; 0.0056 0.7480 0.2762; 0.0152 0.7345 0.7688; 0.2545 0.0003 0.2752; 0.2583 0.0063 0.7796; 0.2440 0.2484 0.0259; 0.2430 0.2473 0.5272; 0.2550 0.5034 0.2781; 0.2614 0.5050 0.7799; 0.2431 0.7472 0.0295; 0.2452 0.7511 0.5266; 0.4944 0.0044 0.0277; 0.4910 0.0049 0.5264; 0.5031 0.2468 0.2767; 0.5080 0.2503 0.7765; 0.4929 0.5041 0.0296; 0.4927 0.5042 0.5268; 0.5053 0.7476 0.2782; 0.5118 0.7482 0.7782; 0.7558 0.0027 0.2754; 0.7502 0.0088 0.7695; 0.7430 0.2442 0.0272; 0.7448 0.2505 0.5233; 0.7553 0.5012 0.2762; 0.7588 0.5043 0.7770; 0.7410 0.7426 0.0315; 0.7458 0.7494 0.5243", "O": "0.1482 0.1217 0.1520; 0.1012 0.1179 0.3987; 0.1475 0.1140 0.6453; 0.1126 0.1255 0.8929; 0.0857 0.3602 0.1313; 0.1574 0.3660 0.3847; 0.0879 0.3596 0.6300; 0.1639 0.3674 0.8831; 0.1459 0.6121 0.1462; 0.1023 0.6189 0.3980; 0.1496 0.6177 0.6500; 0.1084 0.6171 0.8987; 0.1002 0.8571 0.1411; 0.1592 0.8655 0.3860; 0.0876 0.8585 0.6299; 0.1612 0.8635 0.8822; 0.3957 0.1333 0.1485; 0.3506 0.1316 0.3983; 0.3968 0.1361 0.6487; 0.3574 0.1355 0.9000; 0.3375 0.3900 0.1310; 0.4090 0.3876 0.3817; 0.3376 0.3905 0.6306; 0.4144 0.3914 0.8804; 0.3947 0.6338 0.1504; 0.3519 0.6323 0.3996; 0.4006 0.6359 0.6495; 0.3576 0.6358 0.9002; 0.3425 0.8894 0.1299; 0.4086 0.8863 0.3829; 0.3372 0.8922 0.6301; 0.4164 0.8918 0.8778; 0.6436 0.1125 0.1454; 0.6010 0.1168 0.3957; 0.6451 0.1228 0.6452; 0.6036 0.1173 0.8954; 0.5864 0.3584 0.1298; 0.6583 0.3621 0.3804; 0.5892 0.3668 0.6319; 0.6653 0.3611 0.8794; 0.6430 0.6140 0.1510; 0.6019 0.6181 0.3998; 0.6508 0.6230 0.6507; 0.6066 0.6168 0.9013; 0.5883 0.8581 0.1296; 0.6593 0.8618 0.3807; 0.5898 0.8689 0.6339; 0.6715 0.8617 0.8813; 0.8872 0.1402 0.1562; 0.8514 0.1264 0.4038; 0.8968 0.1320 0.6502; 0.8524 0.1313 0.8966; 0.8347 0.3938 0.1241; 0.9062 0.3824 0.3809; 0.8381 0.3890 0.6290; 0.9152 0.3926 0.8764; 0.8956 0.6321 0.1491; 0.8514 0.6279 0.3993; 0.9012 0.6293 0.6456; 0.8579 0.6399 0.8965; 0.8398 0.8831 0.1327; 0.9083 0.8829 0.3847; 0.8382 0.8884 0.6323", "F": "0.9155 0.8880 0.8676"}}, "run_times": ["tighter r²SCAN+rVV10 relaxations of the phases in our DFT code, 4 runs (96 atoms): 60 to 141 s each on 8 vCPUs (Intel Xeon).", "one route's r²SCAN+rVV10 relaxations and elastic bands in our DFT code, with starts and steps from PET-MAD, 3 runs (96 atoms): 1,047 to 2,459 s each on 8 vCPUs (Intel Xeon).", "a search for paths with PET-MAD, and its r²SCAN+rVV10 saddles in our DFT code, 2 runs (96 atoms): 1,180 to 1,656 s each on 16 vCPUs (AMD EPYC 9755, Intel Xeon).", "r²SCAN+rVV10 single points in our DFT code, with a search for lower electronic states and Bader charges (96 atoms): 671 s on 16 vCPUs (AMD EPYC).", "the phases, bands and saddle relaxed again in r²SCAN, in our DFT code, with steps from PET-MAD (96 atoms): 1,567 s on 8 vCPUs (AMD EPYC).", "tighter r²SCAN relaxations of the phases in our DFT code (96 atoms): 240 s on 8 vCPUs (AMD EPYC).", "r²SCAN single points in our DFT code, with a search for lower electronic states (96 atoms): 589 s on 16 vCPUs (AMD EPYC 9755).", "the phases, bands and saddle relaxed again in PBEsol, in our DFT code, with steps from PET-MAD (96 atoms): 796 s on 8 vCPUs (AMD EPYC).", "tighter PBEsol relaxations of the phases in our DFT code (96 atoms): 357 s on 8 vCPUs (Intel Xeon).", "PBEsol single points in our DFT code, with a search for lower electronic states (96 atoms): 138 s on 16 vCPUs (Intel Xeon).", "the phases, bands and saddle relaxed again in LDA, in our DFT code, with steps from PET-MAD (96 atoms): 2,944 s on 8 vCPUs (Intel Xeon).", "tighter LDA relaxations of the phases in our DFT code (96 atoms): 234 s on 8 vCPUs (Intel Xeon).", "LDA single points in our DFT code, with a search for lower electronic states (96 atoms): 99 s on 16 vCPUs (AMD EPYC 9755).", "HSE06 single points in our DFT code, with a search for lower electronic states (96 atoms): 1,542 s on 16 vCPUs (AMD EPYC).", "r²SCAN+rVV10 single points in our DFT code, with a search for lower electronic states and Berry phases (96 atoms): 1,571 s on 16 vCPUs (AMD EPYC).", "r²SCAN single points in our DFT code, with a search for lower electronic states and Berry phases (96 atoms): 1,389 s on 16 vCPUs (Intel Xeon).", "PBEsol single points in our DFT code, with a search for lower electronic states and Berry phases (96 atoms): 388 s on 16 vCPUs (AMD EPYC 9755).", "LDA single points in our DFT code, with a search for lower electronic states and Berry phases (96 atoms): 271 s on 16 vCPUs (Intel Xeon)."]}